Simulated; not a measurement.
{"formula": "In4SnSe7", "space_group": "Pmn2_1", "property": "refractive index and optical absorption", "method": {"name": "r²SCAN+rVV10 by independent particles, moved to HSE06's gap, without excitons, local fields, phonons or spin–orbit coupling", "program": "dft", "known_error": "In our tests on 54 crystals with direct gaps over 1.2 eV, it missed the refractive index measured below the gap by 3% on average, while Abbe numbers were about a quarter too high, and absorption near the edge was often only half the measured."}, "notes": ["The onsets share the error of HSE06's gap. In our tests on 150 semiconductors to which it gave 1 to 4 eV, HSE06 missed the measured gap by 0.3 eV on average, and was up to about 1 eV too narrow in ionic ones.", "The remaining notes are on the crystal's structure and ground state.", "The gap in r²SCAN+rVV10 is typically 20 to 30% too narrow, by our tests."], "caution": "Some of these results are doubtful; see the notes after them.", "structure": {"cell": {"a": 16.067, "b": 6.985, "c": 6.542}, "sites": [["In", "4b", 0.1227, 0.1564, 0], ["In", "4b", 0.2462, 0.6766, 0.0014], ["Sn", "2a", 0, 0.4536, 0.5313], ["Se", "2a", 0, 0.3805, 0.106], ["Se", "4b", 0.1124, 0.1615, 0.5961], ["Se", "4b", 0.1123, 0.8178, 0.1345], ["Se", "4b", 0.2341, 0.6858, 0.5988]], "relaxed_in": "r²SCAN+rVV10", "starting_structure": "a calculated one from the Alexandria database"}, "values": {"refractive_index_at_long_wavelengths": 2.61, "electronic_permittivity": 6.79, "refractive_index_at_589_nm": 2.92, "refractive_index_at_589_nm_by_polarisation": {"along a": 2.93, "along b": 2.88, "along c": 2.94}, "birefringence_at_long_wavelengths": 0.031, "birefringence_at_589_nm": 0.062, "abbe_number": null, "onset_of_direct_absorption_at_1_per_μm_eV": 2.37, "onset_above_band_gap_eV": 0.07, "onset_of_direct_absorption_at_10_per_μm_eV": 2.67, "direct_absorption_at_589_nm_per_μm": 0, "efficiency_of_an_ideal_solar_cell_0.5_μm_thick_by_direct_absorption_percent": 14.7}, "ground_state": {"method": "r²SCAN+rVV10", "program": "dft", "energy_above_hull_meV_per_atom": 32, "magnetic_order": "none"}, "notes_on_the_results": {"notes": ["Every transition is moved up by 0.51 eV, which makes the least direct gap 2.34 eV, as in HSE06. The band gap in HSE06 is 2.29 eV, and without phonons nothing is absorbed between the two.", "The transition across r²SCAN+rVV10's least direct gap, at Γ, is forbidden or nearly so: its Kane energy 2|p|²/m is under 0.01 eV. The first transition at that point whose mean Kane energy is 1 eV or more lies 0.13 eV higher.", "The polarisations' onsets lie close together: their spread, from where one reaches 1 per μm to where all do, is 0.03 eV.", "Up to 9 eV, the mean ε₂, smoothed by 0.1 eV, has a peak of 10 at 4.7 eV.", "The mean index rises by 0.3920 from 656 to 486 nm, for an Abbe number of 4.9, which doesn't count, since the crystal absorbs at or near those wavelengths.", "Sunlight (AM1.5G) offers 9.0 mA/cm² above the band gap of 2.29 eV, of which a film 500 nm thick on a mirror, with no reflection at its front, absorbs 8.0. With only the radiative loss of a perfect absorber with that gap, a film's efficiency would be 14.7%.", "Spin–orbit coupling, which is left out, narrows the least direct gap by 0.08 eV, and may move the onsets by as much.", "The remaining notes are on the crystal's structure and ground state.", "Another structure of this formula, one built by analogy with a form of Ga₄SnSe₇, in space group Pc, lies 10 meV per atom below the crystal."]}, "run_times": {"this_property": ["HSE06 single point with band energies (24 atoms, 18 k-points, bands at 6 k-points): 75 s on 32 vCPUs (Intel Xeon).", "r²SCAN+rVV10 single point with independent-particle optics (24 atoms, 24 k-points, 306 bands, k·p interpolation between the k-points): 8.5 min on 4 vCPUs (Intel Xeon).", "r²SCAN+rVV10 single point with independent-particle optics (24 atoms, 24 k-points, 1 k-point for the optics, 46 empty bands): 4.6 min on 4 vCPUs (Intel Xeon).", "Together these used 92 vCPU-minutes."]}}